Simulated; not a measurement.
{"step": "Mo(CH2CHCHCH2)2* + O* → Mo(CH2CHCHCH2)* + CH2CHCH(CH2)O*", "face": "Mo(110)", "about": "Part of a network of reactions for the thermal atomic layer deposition of Mo on itself. The slab was cut from the crystal at rev-vdW-DF2's lattice (a = 3.149 Å), and is 6.7 Å thick, with its lowest 50% of atoms held. In rev-vdW-DF2's tests of this slab with Cl, CO and an adatom, a finer k-mesh than the energies' moved an energy of adsorption by up to 0.03 eV (1.5%), a wider cell (where the site was the same) by 0.02 eV (0.8%), and more held layers by 0.02 eV (0.9%), where the percentages are of those energies' mean size. ", "method": "Plane-wave PAW DFT in our DFT code. rev-vdW-DF2 made the structures and vibrations, from starts that learned potentials proposed, and r²SCAN+rVV10, optB88-vdW and RPBE are single points on those structures. optB88-vdW is close kin to rev-vdW-DF2, so their agreement shows little, and RPBE has no dispersion, so it binds large fragments too weakly. A star marks what is adsorbed. Each fragment is alone in its cell on a clean face, where a film that grows is crowded and rough. Energies are electronic, with no zero-point energy unless they say so. The slab is Mo100, with its lowest 50 atoms held, in a cell of 1.75 nm² by 25 Å, with a dipole correction. Its k-mesh is 2×2 shifted for structures and 3×3 for energies, which are extrapolated from a Gaussian smearing of 0.2 eV. Each energy had a search for lower electronic states. rev-vdW-DF2's also tested for a magnet, and the other methods have spin only where it found one. Wavenumbers are with the slab held still, so by the reduced mass the stretch of a bond to one of its atoms is too low, by up to about half where that atom is much the lighter. Reactants and products are each at their lowest found, and apart, from runs that aren't among those timed here. Atoms count as bonded within 1.22 times the sum of their covalent radii plus 0.1 Å, and hollows of different stacking aren't told apart.", "search": "The learned potential PET-MAD began 64 scans, and refined the lowest, which it also tried at 24 other places. Another learned potential climbed from 32 copies of the lowest tops. DFT tried 2 of the lowest paths, and a lower one may exist. Moves between sites and conformers are taken to be faster than the step. One calculator jumped between all these structures, which is the likely cause of any warning on its trajectory's energy.", "known_errors": ["Against 15 barriers of small molecules on Ru, Rh, Ir and NiAl, derived from measurements (three are those of functionals that match molecular beams, one of them RPBE), the mean absolute error was 0.41 eV (46% of the mean size) in rev-vdW-DF2, 0.50 (55%) in r²SCAN+rVV10, 0.35 (39%) in optB88-vdW and 0.16 (18%) in RPBE. On average rev-vdW-DF2 put the 7 from the gas 0.56 eV (77%) too low, the 5 splittings on the surface 0.29 eV (31%) too low and the 3 recombinations 0.28 eV (22%) too high. In rev-vdW-DF2, 29 differences between them of over 0.2 eV (0.87 on average) were 58% off, and 86% had the right sign. So rev-vdW-DF2 missed our pass mark (0.2 eV and 25%, with differences under 50% off and 85% right in sign). RPBE met it. Trends between faces are barely tested. No measured case had a halogen, a precursor or a large ligand, or was on Mo or a silicide.", "In all 26 whole reactions that were checked against tabulated enthalpies (of metal halides, carbonyls and RuO₄), all four methods put the way from the gaseous precursor to the film too far uphill, by a mean 1.6 to 1.9 eV a molecule (47% to 57% of the mean size). Their spread doesn't show this error, and how it's shared among the steps is unknown.", "A random 162 steps were searched again on PET-MAD alone, about three times as hard and from another seed. In rev-vdW-DF2 its top was over 0.1 eV lower (about 14% of a typical barrier) in 24, and that much higher in 11. Only 10 of the lower ones were converged saddles that lead to the products, and those were at most 0.5 eV lower.", "As a test of the program alone, VASP made r²SCAN+rVV10 single points on the same structures for 1099 steps of smaller fragments without spin. Its barriers differed from our DFT code's by a mean 0.004 eV (0.6% of their mean size), and by at most 0.03."], "outcome": "The top is a saddle that was converged on DFT's forces, with a negative curvature along its mode. DFT relaxations from its two sides gave the structures before and after it. Those could stop at 0.05 eV/Å, so either may be a shelf and no true minimum.", "top_above_the_reactants_eV": {"r²SCAN+rVV10": 3.12, "optB88-vdW": 2.86, "RPBE": 2.69}, "reaction_energy_eV": {"rev-vdW-DF2": 1.77, "r²SCAN+rVV10": 1.8, "optB88-vdW": 1.8, "RPBE": 1.76, "range": "0.04 eV, 2% of their mean size (0.03 eV without RPBE)", "signs": "agree"}, "rates": {"about": "By transition-state theory, at kT/h over the highest in free energy of the top and the two sides, with no tunnelling, diffusion or count of equivalent paths. Where two fragments meet, a constant is per site, and is to be multiplied by both coverages. The adsorbate's atoms vibrate harmonically on a rigid slab, with imaginary modes and those under 50 cm⁻¹ raised to that, which understates the entropy of what is loosely bound.", "°C": [200, 300, 400], "forward": {"rev-vdW-DF2_zero_point_change_to_the_top_eV": 0.04, "rev-vdW-DF2_prefactor_over_the_top_at_300_°C_per_s": "3.1e+13", "log10_rate_constant_per_s": {"rev-vdW-DF2": [-18.2, -12.6, -8.7], "r²SCAN+rVV10": [-20.2, -14.3, -10.1], "optB88-vdW": [-17.5, -12.0, -8.2], "RPBE": [-15.6, -10.5, -6.9], "range": [4.6, 3.8, 3.2], "range_without_RPBE": [2.7, 2.3, 1.9]}}, "backward": {"rev-vdW-DF2_zero_point_change_to_the_top_eV": -0.03, "rev-vdW-DF2_prefactor_over_the_top_at_300_°C_per_s": "9.4e+13", "log10_rate_constant_per_s": {"rev-vdW-DF2": [1.8, 4.0, 5.6], "r²SCAN+rVV10": [0.1, 2.6, 4.4], "optB88-vdW": [2.8, 4.8, 6.3], "RPBE": [4.2, 6.0, 7.3], "range": [4.1, 3.4, 2.9], "range_without_RPBE": [2.7, 2.2, 1.9]}}}, "in_rev-vdW-DF2": {"apart": {"Mo(CH2CHCHCH2)2*": "Mo to 4 Mo; C to 1 Mo (×4); C to 3 Mo (×2); C to 2 Mo (×2); H to 1 Mo (×2)", "O*": "O to 3 Mo", "Mo(CH2CHCHCH2)*": "Mo to 4 Mo; C to 1 Mo (×2); C to 3 Mo (×2); H to 1 Mo (×2)", "CH2CHCH(CH2)O*": "C to 2 Mo (×2); C to 1 Mo (×2); O to 3 Mo"}, "along_the_path": {"before": {"eV_against_the_top_on_the_structures_mesh": -1.67, "parting_Mo1–C12_Å": 2.47, "forming_C15–O22_Å": 2.78, "bonded": "Mo to 4 Mo; C to 1 Mo (×2); C to 3 Mo (×2); H to 1 Mo (×3); C to 2 Mo (×2); O to 3 Mo"}, "top": {"eV_against_the_top_on_the_structures_mesh": 0.0, "parting_Mo1–C12_Å": 4.27, "forming_C15–O22_Å": 1.65, "bonded": "Mo to 4 Mo; C to 1 Mo (×4); C to 3 Mo (×2); H to 1 Mo (×3); O to 3 Mo"}, "after": {"eV_against_the_top_on_the_structures_mesh": -0.11, "parting_Mo1–C12_Å": 4.59, "forming_C15–O22_Å": 1.48, "bonded": "Mo to 4 Mo; C to 1 Mo (×3); C to 3 Mo (×2); H to 1 Mo; O to 2 Mo"}}, "at_the_top": {"bonds_to_the_slab_Å": {"Mo1–Mo(s)": [2.5, 2.53, 2.61, 2.98], "C7–Mo(s)": [2.54], "C9–Mo(s)": [2.31, 2.42, 2.44], "H10–Mo(s)": [2.16], "H11–Mo(s)": [2.11], "C12–Mo(s)": [2.28], "C15–Mo(s)": [2.64], "C17–Mo(s)": [2.19], "C19–Mo(s)": [2.35, 2.37, 2.43], "H21–Mo(s)": [2.15], "O22–Mo(s)": [2.07, 2.08, 2.39]}, "own_bonds_Å": {"Mo1–C2": 2.28, "Mo1–C5": 2.28, "C2–C5": 1.41, "Mo1–C7": 2.32, "C5–C7": 1.45, "C7–C9": 1.5, "C12–C15": 1.49, "C15–C17": 1.49, "C17–C19": 1.48, "C15–O22": 1.65}, "bader_charge_e": -2.21, "bader_charges_e": {"Mo1": 0.36, "C2": -0.23, "C5": -0.12, "C7": -0.21, "C9": -0.45, "C12": -0.3, "C15": 0.24, "C17": -0.22, "C19": -0.43, "O22": -1.03}, "work_function_eV": {"clean": 4.84, "with_it": 4.18}, "d_band_centre_of_the_bonded_atoms_when_clean_eV": -0.2, "largest_move_of_a_slab_atom_Å": 0.18, "wavenumbers_cm-1": "237i 57 60 125 141 164 167 178 208 227 282 290 306 323 345 353 359 396 406 412 458 515 517 571 590 599 608 649 758 760 816 836 841 883 928 1002 1006 1027 1044 1077 1111 1130 1138 1173 1180 1187 1242 1248 1265 1287 1323 1383 1390 1447 2526 2527 2588 2601 2917 2946 2967 2975 2986 2999 3043 3116", "structure_Å": "Mo1 0.00 0.00 1.87; C2 0.70 -0.17 4.04; H3 0.93 -1.12 4.52; H4 -0.15 0.38 4.48; C5 1.69 0.52 3.31; H6 2.66 0.06 3.14; C7 1.36 1.73 2.59; H8 0.62 2.39 3.06; C9 2.41 2.42 1.78; H10 2.51 3.50 2.10; H11 3.42 1.97 2.05; C12 -4.23 -0.41 2.30; H13 -3.22 -0.20 2.70; H14 -4.62 -1.30 2.82; C15 -5.14 0.75 2.51; H16 -5.78 0.72 3.40; C17 -4.62 2.12 2.21; H18 -5.15 2.95 2.70; C19 -3.23 2.42 1.78; H20 -2.41 1.74 2.18; H21 -2.95 3.47 2.10; O22 -6.32 0.53 1.38; Mo(s) -1.11 -1.14 -0.06; Mo(s) -1.87 1.47 0.08; Mo(s) 1.63 -1.03 0.12; Mo(s) 0.82 1.61 0.11; Mo(s) 3.57 1.51 0.00; Mo(s) 2.54 4.10 0.03; Mo(s) -3.74 -1.06 0.17; Mo(s) -4.65 1.64 0.07; Mo(s) -2.88 4.07 0.03; Mo(s) -6.47 -1.06 0.05; Mo(s) -7.48 1.58 0.02"}}, "notes": ["Whatever has over nine atoms other than H is in a wider cell than the rest. Each energy is taken against its own cell's clean slab."], "run_times": ["a search for a fragment's poses with the learned potential PET-MAD (121 atoms): 1,017 s on 16 vCPUs (AMD EPYC).", "a search for a step's saddles with the learned potential PET-MAD (122 atoms): 5,941 s on 16 vCPUs (Intel Xeon).", "rev-vdW-DF2 search for a saddle and its ends in our DFT code, with the learned potential PET-MAD choosing the steps (122 atoms): 10,337 s on 16 vCPUs (AMD EPYC).", "rev-vdW-DF2 relaxation of a slab in our DFT code (100 atoms): 112 s on 16 vCPUs (AMD EPYC).", "rev-vdW-DF2 single point on a slab in our DFT code, with a search for lower electronic states, 3 runs (100 to 122 atoms): 64 to 710 s each on 16 vCPUs (AMD EPYC).", "r²SCAN+rVV10 single point on a slab in our DFT code, with a search for lower electronic states, 2 runs (100 to 122 atoms): 253 to 340 s each on 16 vCPUs (AMD EPYC).", "optB88-vdW single point on a slab in our DFT code, with a search for lower electronic states, 2 runs (100 to 122 atoms): 78 to 345 s each on 16 vCPUs (AMD EPYC, Intel Xeon).", "RPBE single point on a slab in our DFT code, with a search for lower electronic states, 2 runs (100 to 122 atoms): 63 to 94 s each on 16 vCPUs (AMD EPYC).", "searches for saddles and their ends with a learned potential, and not DFT (122 atoms): 40 s on one shared H100.", "rev-vdW-DF2 force constants of an adsorbate by finite differences in our DFT code, 4 runs (122 atoms): 1,187 to 5,571 s each on 16 vCPUs (AMD EPYC, Intel Xeon)."]}